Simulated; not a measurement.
{"formula": "La2Pd4GaP3", "space_group": "P-4m2", "property": "relaxed structure and formation energy", "method": {"name": "r²SCAN", "program": "dft", "known_error": "On compounds other than oxides and halides in our tests, it missed measured formation enthalpies by 0.06 eV per atom and volumes by 1.6% on average. Its competing phases and elements may have used any of our builds. Put on one zero, their energies agreed within 0.13 meV per atom in nine of ten, but about one magnetic run in fifty ended in another state."}, "notes": ["A learned potential took the relaxation's first steps, and DFT finished it. No distortion of lower symmetry was looked for, except any that an order of spins or orbitals brings, so the crystal may be unstable against one.", "The hull is built from a list of measured and predicted phases of these elements, in the same method. Most of those were relaxed by a learned potential and then loosely by DFT, which in a few left the potential's cell as it was.", "In our tests the cohesive energies of 22 transition metals missed by 0.4 eV per atom on average, and a compound carries its elements' errors in proportion.", "The states at the Fermi level are averaged over about 0.1 eV.", "A label such as Pd1 counts that element's sites, in the structure's order.", "Our list of phases has no other structure of this formula, so none was compared."], "structure": {"cell": {"a": 4.254, "c": 10.077}, "sites": [["La", "2g", 0, 0.5, 0.2445], ["Pd", "1a", 0, 0, 0], ["Pd", "1b", 0.5, 0.5, 0], ["Pd", "2g", 0, 0.5, 0.6285], ["Ga", "1c", 0.5, 0.5, 0.5], ["P", "1d", 0, 0, 0.5], ["P", "2g", 0, 0.5, 0.8665]], "relaxed_in": "r²SCAN", "before_relaxation": {"source": "a calculated one from the Alexandria database", "space_group": "P-4m2", "cell": {"a": 4.239, "c": 10.255}, "sites": [["La", "2g", 0, 0.5, 0.2433], ["Pd", "1a", 0, 0, 0], ["Pd", "1b", 0.5, 0.5, 0], ["Pd", "2g", 0, 0.5, 0.6323], ["Ga", "1c", 0.5, 0.5, 0.5], ["P", "1d", 0, 0, 0.5], ["P", "2g", 0, 0.5, 0.8659]]}}, "values": {"formation_energy_eV_per_atom": -1.045, "energy_above_hull_meV_per_atom": 82, "cohesive_energy_eV_per_atom": 4.77, "band_gap_eV": 0.0, "states_at_fermi_level_per_eV_per_atom": 0.4, "unenhanced_sommerfeld_coefficient_mJ_per_K2_per_mol_of_atoms": 0.95, "density_g_per_cm3": 7.89, "volume_Å3_per_atom": 18.23, "magnetic_order": "none", "dimensions_of_bonding": 3, "is_polar": false, "nearest_neighbours_Å": {"Pd–P": 2.4, "Pd–Ga": 2.49, "La–P": 3.21}, "neighbours": {"La": "6 P (4 at 3.21 and 2 at 3.34 Å), 8 Pd (4 at 3.25 and 4 at 3.27 Å) and 2 Ga at 3.34 Å [LaP₆ trigonal prism; 1 more P at 3.81 Å]", "Pd1 and Pd2": "4 P at 2.52 Å, 4 Pd at 3.01 Å and 4 La at 3.25 Å [PdP₄ tetrahedron, angles 107 to 115°]", "Pd3": "3 P (1 at 2.40 and 2 at 2.49 Å), 2 Ga at 2.49 Å and 4 La at 3.27 Å", "Ga": "4 Pd at 2.49 Å, 4 P at 3.01 Å and 4 La at 3.34 Å", "P1": "4 Pd at 2.49 Å, 4 Ga at 3.01 Å and 4 La at 3.34 Å", "P2": "5 Pd (1 at 2.40 and 4 at 2.52 Å) and 4 La at 3.21 Å"}, "lowest_mixture_of_other_formulas": [{"formula": "La2Pd4P3", "space_group": "I-4m2", "share_of_atoms": 0.72, "formation_energy_eV_per_atom": -1.188, "structure_is_by_analogy": true}, {"formula": "PdGa", "space_group": "P2_13", "share_of_atoms": 0.16, "formation_energy_eV_per_atom": -0.656, "structure_is_from": "the Materials Project"}, {"formula": "LaP", "space_group": "Fm-3m", "share_of_atoms": 0.08, "formation_energy_eV_per_atom": -1.823, "structure_is_from": "the Materials Project"}, {"formula": "GaP", "space_group": "F-43m", "share_of_atoms": 0.04, "formation_energy_eV_per_atom": -0.526, "structure_is_from": "the Materials Project"}], "energy_above_that_mixture_meV_per_atom": 82}, "notes_on_the_results": {"notes": ["Through its 6 P, La shares faces with 2 La, edges with 2 La, 9 Pd and 2 Ga, and corners with 8 La (La–P–La 126 to 139°), 10 Pd and 4 Ga. Through their 4 P, Pd1 and Pd2 each share edges with 4 La and 4 Pd, and corners with 8 La and 8 Pd (Pd–P–Pd 115 to 122°). Through its 3 P, Pd3 shares edges with 5 La and 2 Ga, and corners with 2 La, 10 Pd (Pd–P–Pd 106 to 122°) and 4 Ga. Through its 4 P, Ga shares edges with 4 La, 4 Pd and 4 Ga, and corners with 8 La, 8 Pd and 4 Ga (Ga–P–Ga 180°).", "The formation energy is relative to double hcp La, fcc Pd (ferromagnetic in r²SCAN, unlike the real metal; the moments lower that metal by about 10 meV per Pd atom), α-Ga and black P (measured enthalpies usually start from red P or else from white P, which lies higher).", "No lower state came from starting with parallel spins."]}, "run_times": {"relaxation_and_ground_state": ["The learned potential PET-MAD, first guess at the structure, which DFT may not use (10 atoms): 18 s on 4 vCPUs (AMD EPYC).", "r²SCAN single point, 5 runs (10 atoms): from 9 s (192 k-points, light settings) to 20 s (486 k-points) on 4 vCPUs (AMD EPYC), summing to 72 s.", "r²SCAN relaxation (10 atoms, 200 k-points, 4 steps): 30 s on 4 vCPUs (AMD EPYC).", "r²SCAN relaxation (10 atoms, 486 k-points, 4 steps): 19 s on 16 vCPUs (AMD EPYC).", "r²SCAN single point with band energies (10 atoms, 256 k-points, bands at 126 k-points): 13 s on 16 vCPUs (AMD EPYC).", "Together these used 17 vCPU-minutes."]}}